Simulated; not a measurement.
{"formula": "SiC", "crystal": "3C-SiC", "space_group": "F-43m", "property": "how much a point defect lowers the lattice thermal conductivity", "of": {"defect": "Hf on Si's site", "site": "4a (0, 0, 0)", "charge": 0, "unpaired_electrons": 0, "guest's_distance_from_that_site_in_r²SCAN_Å": 0.0, "masses_amu": {"Hf": 178.5, "Si": 28.1}, "1e20_per_cm3_as_percent_of_the_atoms": 0.1}, "series": ["Defects on Si's site in 3C-SiC, at a charge of 0, as scatterers of heat", "Hf on Si's site in 3C-SiC, at each charge, as a scatterer of heat", "Hf on Si's site in different crystals, at a charge of 0, as a scatterer of heat"], "method": {"programs": "VASP 6.6.1 for the forces, phono3py 4.13 for three-phonon scattering and the Boltzmann equation, FourPhonon 1.3 for four-phonon scattering, and our own scripts for the sum over the three lowest branches, isotope scattering (by Tamura's formula), relaxations, force constants and T-matrix", "steps": ["The defect's spin and starting structure were taken from a separate search of ours in VASP, among several structures. By that search's energies in r²SCAN, set against HSE06's band edges, this is its stable charge for Fermi levels from 0 to 2.23 eV above the valence-band top, in a gap of 2.23 eV.", "It was relaxed in r²SCAN in supercells of 64 and 216 sites, and from r²SCAN's structure in HSE06 and in PBEsol in 64, each at that method's own lattice constants. Since one k-point can distort a defect in the small supercell, r²SCAN relaxed it there with 4 symmetric ones, and the force that one alone then leaves was taken out of the other two methods' relaxations. Its distances and stretching constants are given for the large supercell in r²SCAN, and for the small one in the other two.", "In each of those, force constants were calculated for the guest and its first neighbours, and for any far-moved or spin-bearing atoms and their neighbours, by moves of ±0.02 Å, with symmetry used for equivalent atoms. In r²SCAN's small supercell that was done for the nearest 17 atoms, out to about the second neighbours, and every method takes the outer ones' part from there. HSE06 and PBEsol take the change from the small supercell to the large one from r²SCAN. Further out, to about 8 Å, the change in the force constants comes from the defect's strain and the pure crystal's third-order constants.", "Each phonon's rate of scattering is the T-matrix's, which holds to all orders for one defect in an endless crystal (after Mingo and others, 2010). It's averaged over the defect's orientations, multiplied by the concentration, and added to the phonon's other rates. A rate that is given for a frequency is a weighted mean over the phonons within about 12% of it, each scaled to it as the fourth power (or within about 20% and as the square, for the pure crystal's). So near a sharp resonance it can be far from the rate at that very frequency. Mass and bonds interfere, so their separate parts don't add up to the whole. A resonance here is a frequency at which one scattering channel's phase shift rises through an odd multiple of π/2, where that channel scatters as strongly as it can. It may be sharp or very broad, and is counted only if the shift goes on by at least 0.1π before it falls back. The shifts are found with the crystal's spectrum smoothed over about 0.2% of its highest frequency, so a resonance that needs a sharper feature of that spectrum, such as a flat band's edge, isn't counted. In 200 tests on coarser grids of frequencies and wavevectors, 96% gave the same result within 3%. In the others the lowest resonance moved by up to 60%, or was found on only one grid.", "The pure crystal was relaxed in each method, at 0 K and with no thermal expansion. HSE06's was relaxed in r²SCAN with the hybrid's change in the forces and stress added, as found in a supercell of 64 atoms.", "Its harmonic force constants come from moving each atom by ±0.02 Å, in r²SCAN in a supercell of 216 atoms. HSE06's and PBEsol's are those, plus the method's own difference from r²SCAN in 64 atoms. Each supercell has one k-point, away from Γ, and a cutoff of 420 eV. The dipoles' long-range part has VASP's Born charges in PBEsol, and the electronic permittivity in r²SCAN from our DFT code. It's multiplied by 1.02 in HSE06 and 0.92 in PBEsol, as fitted to their distant force constants.", "Its third- and fourth-order constants were fitted to the forces in small, randomly shaken supercells, in r²SCAN and in PBEsol. HSE06 has no fit of its own. It takes r²SCAN's, with the third order multiplied by 1.02, the ratio of the two methods' cubic forces in one shaken supercell.", "The conductivity is the lattice's alone, with three-phonon, four-phonon and natural isotope scattering, and is a mean over directions unless one is named. Relaxation times were summed over a mesh of 29,791 wavevectors, except in the three lowest branches, which our own script summed over 6,000 distinct ones that crowd towards Γ. There the three- and four-phonon rates are interpolated, with the three-phonon ones near Γ calculated on meshes two and four times as fine. For longer waves than were calculated, both are taken to fall as the square of the frequency. What the full solution of the Boltzmann equation adds to the relaxation times' result was taken from a mesh of 9,261 wavevectors, and the tunnelling between branches was added."], "known_error": "This method missed our pass mark against measurements at 300 K. For 11 impurities that give few free carriers, r²SCAN's added thermal resistivity is typically off by a factor of 1.6, either way, where the mark was 1.5. The worst three are off by 2.5 to 3, and the conductivity itself typically by 22%. Of 21 pairs of their samples that differ clearly, 15 are in the right order. A twelfth impurity gave no result. The change in the force constants is cut off beyond the nearest atoms, in every method alike. Against r²SCAN's own forces for a frozen sound wave, on ten dopants, that put the bonds' part of the scattering off by about 10% in the middle of the acoustic band, and by a typical factor of 1.5 (2.7 at worst) at the lowest frequencies tested, either way. Against published calculations of 12 defects, r²SCAN's added resistivity is within 40% for nine. For three shallow dopants it's about two to four times smaller than theirs, which we haven't explained."}, "results": {"r²SCAN": {"mean_conductivity_at_300_K_W_per_m_K": {"pure": 477, "1e17 per cm³": 471, "1e18 per cm³": 439, "1e19 per cm³": 335, "1e20 per cm³": 150, "1e21 per cm³": 35.8}, "defects_per_cm3_that_lower_it_by": {"a tenth": 1.4e+18, "half": 3.4e+19}, "with_1e20_defects_per_cm3": {"fall_at_300_K_percent": 69, "added_thermal_resistivity_at_300_K_m_K_per_kW": 4.6, "conductivity_at_300_K_with_part_of_the_scattering_W_per_m_K": {"the change of mass alone": 159, "the change of the bonds alone": 272}, "other_conductivities_W_per_m_K": {"at 200 K": {"pure": 921, "with_defects": 179}, "at 400 K": {"pure": 317, "with_defects": 128}, "at 600 K": {"pure": 190, "with_defects": 98.0}, "with boundaries that limit free paths to 20 nm, at 300 K": {"pure": 37.9, "with_defects": 30.5}, "with boundaries that limit free paths to 100 nm, at 300 K": {"pure": 115, "with_defects": 65.9}, "with boundaries that limit free paths to 1000 nm, at 300 K": {"pure": 282, "with_defects": 98.6}}, "below_which_half_of_the_heat_is_carried_by_relaxation_times_at_300_K": {"frequency_THz": {"pure": 5.7}, "free_path_nm": {"pure": 470}}, "mean_scattering_rates_of_phonons_at_300_K_per_ns": {"2 THz": {"by_the_defects": 4.3, "by_their_mass_alone": 2.9, "by_their_bonds_alone": 0.2, "in_the_pure_crystal": 1.9}, "3 THz": {"by_the_defects": 120, "by_their_mass_alone": 34, "by_their_bonds_alone": 1.1, "in_the_pure_crystal": 9.2}, "4 THz": {"by_the_defects": 690, "by_their_mass_alone": 530, "by_their_bonds_alone": 4.2, "in_the_pure_crystal": 8.1}, "6 THz": {"by_the_defects": 91, "by_their_mass_alone": 150, "by_their_bonds_alone": 47, "in_the_pure_crystal": 25}, "8 THz": {"by_the_defects": 85, "by_their_mass_alone": 66, "by_their_bonds_alone": 130, "in_the_pure_crystal": 28}, "12 THz": {"by_the_defects": 67, "by_their_mass_alone": 62, "by_their_bonds_alone": 29, "in_the_pure_crystal": 100}}}, "lowest_resonance": {"frequency_THz": 3.6}, "the_guest's_neighbours": [{"to": "4 C", "distance_Å": 2.09, "stretching_constant_eV_per_Å2": 15.3}], "Si's_neighbours_in_the_pure_crystal": [{"to": "4 C", "distance_Å": 1.89, "stretching_constant_eV_per_Å2": 10.0}], "principal_stiffnesses_against_moving_that_atom_alone_eV_per_Å2": {"Hf": [28.9, 28.9, 28.9], "Si in the pure crystal": [26.3, 26.3, 26.3]}}, "HSE06": {"mean_conductivity_at_300_K_W_per_m_K": {"pure": 517, "1e17 per cm³": 510, "1e18 per cm³": 474, "1e19 per cm³": 358, "1e20 per cm³": 155, "1e21 per cm³": 36.7}, "defects_per_cm3_that_lower_it_by": {"a tenth": 1.3e+18, "half": 3.2e+19}, "with_1e20_defects_per_cm3": {"fall_at_300_K_percent": 70, "added_thermal_resistivity_at_300_K_m_K_per_kW": 4.5, "conductivity_at_300_K_with_part_of_the_scattering_W_per_m_K": {"the change of mass alone": 165, "the change of the bonds alone": 280}, "other_conductivities_W_per_m_K": {"at 200 K": {"pure": 986, "with_defects": 184}, "at 400 K": {"pure": 344, "with_defects": 133}, "at 600 K": {"pure": 207, "with_defects": 103}, "with boundaries that limit free paths to 20 nm, at 300 K": {"pure": 39.1, "with_defects": 31.4}, "with boundaries that limit free paths to 100 nm, at 300 K": {"pure": 121, "with_defects": 68.6}, "with boundaries that limit free paths to 1000 nm, at 300 K": {"pure": 305, "with_defects": 103}}, "below_which_half_of_the_heat_is_carried_by_relaxation_times_at_300_K": {"frequency_THz": {"pure": 5.8}, "free_path_nm": {"pure": 510}}, "mean_scattering_rates_of_phonons_at_300_K_per_ns": {"2 THz": {"by_the_defects": 4.5, "by_their_mass_alone": 2.9, "by_their_bonds_alone": 0.22, "in_the_pure_crystal": 1.9}, "3 THz": {"by_the_defects": 140, "by_their_mass_alone": 34, "by_their_bonds_alone": 1.2, "in_the_pure_crystal": 8.5}, "4 THz": {"by_the_defects": 600, "by_their_mass_alone": 520, "by_their_bonds_alone": 4.8, "in_the_pure_crystal": 7.4}, "6 THz": {"by_the_defects": 89, "by_their_mass_alone": 150, "by_their_bonds_alone": 57, "in_the_pure_crystal": 22}, "8 THz": {"by_the_defects": 87, "by_their_mass_alone": 67, "by_their_bonds_alone": 140, "in_the_pure_crystal": 28}, "12 THz": {"by_the_defects": 68, "by_their_mass_alone": 63, "by_their_bonds_alone": 29, "in_the_pure_crystal": 91}}}, "lowest_resonance": {"frequency_THz": 3.6}, "the_guest's_neighbours": [{"to": "4 C", "distance_Å": 2.08, "stretching_constant_eV_per_Å2": 15.9}], "Si's_neighbours_in_the_pure_crystal": [{"to": "4 C", "distance_Å": 1.88, "stretching_constant_eV_per_Å2": 10.5}], "principal_stiffnesses_against_moving_that_atom_alone_eV_per_Å2": {"Hf": [29.2, 29.2, 29.2], "Si in the pure crystal": [27.0, 27.0, 27.0]}}, "PBEsol": {"mean_conductivity_at_300_K_W_per_m_K": {"pure": 463, "1e17 per cm³": 457, "1e18 per cm³": 424, "1e19 per cm³": 322, "1e20 per cm³": 143, "1e21 per cm³": 34.4}, "defects_per_cm3_that_lower_it_by": {"a tenth": 1.3e+18, "half": 3.3e+19}, "with_1e20_defects_per_cm3": {"fall_at_300_K_percent": 69, "added_thermal_resistivity_at_300_K_m_K_per_kW": 4.8, "conductivity_at_300_K_with_part_of_the_scattering_W_per_m_K": {"the change of mass alone": 152, "the change of the bonds alone": 256}, "other_conductivities_W_per_m_K": {"at 200 K": {"pure": 892, "with_defects": 172}, "at 400 K": {"pure": 306, "with_defects": 121}, "at 600 K": {"pure": 182, "with_defects": 92.6}, "with boundaries that limit free paths to 20 nm, at 300 K": {"pure": 37.5, "with_defects": 30.1}, "with boundaries that limit free paths to 100 nm, at 300 K": {"pure": 113, "with_defects": 64.7}, "with boundaries that limit free paths to 1000 nm, at 300 K": {"pure": 279, "with_defects": 96.5}}, "below_which_half_of_the_heat_is_carried_by_relaxation_times_at_300_K": {"frequency_THz": {"pure": 5.5}, "free_path_nm": {"pure": 510}}, "mean_scattering_rates_of_phonons_at_300_K_per_ns": {"2 THz": {"by_the_defects": 5.5, "by_their_mass_alone": 3.6, "by_their_bonds_alone": 0.25, "in_the_pure_crystal": 2.6}, "3 THz": {"by_the_defects": 230, "by_their_mass_alone": 47, "by_their_bonds_alone": 1.4, "in_the_pure_crystal": 8.7}, "4 THz": {"by_the_defects": 390, "by_their_mass_alone": 660, "by_their_bonds_alone": 5.6, "in_the_pure_crystal": 7.2}, "6 THz": {"by_the_defects": 83, "by_their_mass_alone": 120, "by_their_bonds_alone": 69, "in_the_pure_crystal": 25}, "8 THz": {"by_the_defects": 89, "by_their_mass_alone": 66, "by_their_bonds_alone": 110, "in_the_pure_crystal": 32}, "12 THz": {"by_the_defects": 73, "by_their_mass_alone": 68, "by_their_bonds_alone": 24, "in_the_pure_crystal": 100}}}, "lowest_resonance": {"frequency_THz": 3.5}, "the_guest's_neighbours": [{"to": "4 C", "distance_Å": 2.08, "stretching_constant_eV_per_Å2": 15.3}], "Si's_neighbours_in_the_pure_crystal": [{"to": "4 C", "distance_Å": 1.89, "stretching_constant_eV_per_Å2": 10.1}], "principal_stiffnesses_against_moving_that_atom_alone_eV_per_Å2": {"Hf": [27.7, 27.7, 27.7], "Si in the pure crystal": [25.2, 25.2, 25.2]}}}, "agreement": "At 300 K, 1e20 of these defects per cm³ lower the mean conductivity by 69% in r²SCAN, 70% in HSE06 and 69% in PBEsol. So the methods agree closely on the added resistivity, whose largest value is 1.07 times the smallest. Beside that of the Si that it replaces, the guest's mean stiffness is 10% higher in r²SCAN, 8% higher in HSE06 and 10% higher in PBEsol. In every method the change of mass alone scatters more than that of the bonds. The lowest resonance is at 3.6 THz in r²SCAN, 3.6 THz in HSE06 and 3.5 THz in PBEsol.", "structure": {"host": {"cell_in_Å": {"r²SCAN": {"a": 4.354}, "HSE06": {"a": 4.344}, "PBEsol": {"a": 4.358}}, "sites_in_r²SCAN": [["Si", "4a", 0.0, 0.0, 0.0], ["C", "4c", 0.25, 0.25, 0.25]], "starting_structure": "a measured one from the Crystallography Open Database"}, "the_guest's_place_in_r²SCAN_as_fractions_of_the_cell": [0.001, 0.001, 0.999], "nearby_atoms_in_r²SCAN_in_Å_from_the_guest_with_x_along_a_and_y_in_the_plane_of_a_and_b": [["Hf", 0.0, 0.0, 0.0], ["C", 1.2, 1.2, 1.21], ["C", -1.21, -1.21, 1.21], ["C", -1.21, 1.2, -1.2], ["C", 1.2, -1.21, -1.2], ["Si", 2.21, 2.21, 0.01], ["Si", -0.01, 2.21, -2.21], ["Si", 2.21, -0.01, -2.21], ["Si", -2.21, -2.21, 0.01], ["Si", -2.21, 0.01, -2.21], ["Si", 2.21, 0.01, 2.21], ["Si", -0.01, -2.21, 2.21], ["Si", 2.21, -2.21, -0.01], ["Si", 0.01, -2.21, -2.21], ["Si", -2.21, 2.21, -0.01], ["Si", -2.21, -0.01, 2.21], ["Si", 0.01, 2.21, 2.21]]}, "notes": {"on all the methods": ["These values are for this defect alone, spread at random, with no clusters or precipitates. The higher concentrations may be far more than the crystal can dissolve.", "Spin–orbit coupling is left out.", "In r²SCAN, the added resistivity at 1e20 per cm³ changes by 7.6% without the finest mesh of wavevectors, by relaxation times, and by 1.7% if the second neighbours' own force constants come from the strain alone.", "In the small supercell, one k-point leaves a force of up to 0.24 eV/Å in r²SCAN on the structure that was relaxed with several. So the defect feels its periodic images strongly there, and the other methods' differences from r²SCAN are less sure.", "The pure crystal's own force constants and scattering rates were calculated once beforehand, in 93 core-hours, which the runs below leave out."]}, "run_times": ["r²SCAN relaxation in VASP, 2 runs (64 to 216 atoms): 192 to 977 s each on 32 vCPUs (AMD EPYC, Intel Xeon).", "r²SCAN relaxation in VASP (64 atoms): 36 s on 16 vCPUs (Intel Xeon).", "r²SCAN force constants in VASP (64 atoms): 390 s on 16 vCPUs (AMD EPYC).", "the change in the force constants, and the supercell's stability, 4 runs: 1 to 2 s each on 4 vCPUs (AMD EPYC, Intel Xeon).", "r²SCAN force constants in VASP, 2 runs (216 atoms): 870 to 1,437 s each on 32 vCPUs (AMD EPYC).", "the T-matrix, and the Boltzmann equation in phono3py, 3 runs: 284 to 521 s each on 16 vCPUs (AMD EPYC, Intel Xeon).", "the scattering's phase shifts, for any resonances, 3 runs: 77 to 89 s each on 16 vCPUs (AMD EPYC).", "HSE06 relaxation in VASP (64 atoms): 180 s on 16 vCPUs (AMD EPYC).", "HSE06 force constants in VASP (64 atoms): 772 s on 16 vCPUs (AMD EPYC).", "PBEsol relaxation in VASP (64 atoms): 44 s on 16 vCPUs (AMD EPYC).", "PBEsol force constants in VASP (64 atoms): 116 s on 16 vCPUs (Intel Xeon)."]}